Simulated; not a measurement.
{"series": "Knocking atoms off bare amorphous HfO₂, then modified (added HCl: 3 in the cell, or 2.5 per nm²), along the normal", "what_changes": "the kicked atoms", "about": "These values are gathered from the members' own records, and the series may have further members that aren't given here. A pair of members is compared in the methods that have both. The methods disagree on it if two put it in opposite orders, each by more than any stated margin, and it's otherwise too close to tell if one is within that margin. Signs are counted likewise. A percentage is null where the mean size is within the margin. Agreement between methods doesn't show that they're right.", "quantities": [{"quantity": "the least kick that takes it off, in eV", "methods_and_checks": ["Molecular dynamics in r²SCAN in VASP, on few k-points, with each threshold found to within 3%. Where surfaces are compared, each has one site, chosen for its few bonds to the host, and beside a foreign atom if any is. It needn't be the easiest site. A group's atoms all get the same velocity, and the threshold for a recoil of just one of them could be quite different. A sample was searched again in other functionals. Three thresholds in r²SCAN were checked against electron-beam damage. A threshold's largest part is the energy to free an atom, which was checked by 24 elements' cohesive energies, without zero-point or spin–orbit terms. In r²SCAN those are a mean of 0.36 eV (6%) off, and the differences between elements 0.51 eV (25%), of which 94% have the right sign. The three thresholds meet the marks that were set beforehand, and those differences miss theirs, of 20%. Neither check has a surface of this sort, so it's unchecked."], "members": [{"member": "Hf from atom 63, with 7 bonds to Cl and O", "note": "HfClO(OH) leaves. Its own record lists doubts.", "r²SCAN": 18.6}, {"member": "Hf from atom 82, with 7 bonds to Cl and O", "note": "HfCl(OH)₃ leaves. Its own record lists doubts.", "r²SCAN": 11.7}, {"member": "HfCl from atom 63, with 7 bonds to Cl, Hf and O", "note": "HfClO(OH) leaves. Its own record lists doubts.", "r²SCAN": 16.4}, {"member": "HfCl₂ from atom 63, with 8 bonds to Hf and O", "note": "HfCl₂O leaves. It probably has to squeeze past another atom. Its own record lists doubts.", "r²SCAN": 15.9}]}, {"quantity": "the frozen removal energy, in eV", "methods_and_checks": ["In VASP, on few k-points. The energy to take the kicked atoms far away with every atom frozen, theirs and the slab's, as single points on the r²SCAN structure. The slab and the free atoms are each neutral, and each the lowest that a few starting spins led to. The other methods start from r²SCAN's electronic states, and only rVV10 has long-range dispersion. Nothing relaxes, so it's more than a desorption energy. It can't be measured."], "members": [{"member": "Hf from atom 63, with 7 bonds to Cl and O", "note": "Its own record lists doubts.", "r²SCAN": 23.51, "r²SCAN+rVV10": 23.82, "PBEsol": 23.58, "RPBE": 21.19, "HSE06": 23.67}, {"member": "Hf from atom 82, with 7 bonds to Cl and O", "note": "Its own record lists doubts.", "r²SCAN": 24.96, "r²SCAN+rVV10": 25.27, "PBEsol": 24.66, "RPBE": 22.24, "HSE06": 25.41}, {"member": "HfCl from atom 63, with 7 bonds to Cl, Hf and O", "note": "Its own record lists doubts.", "r²SCAN": 21.28, "r²SCAN+rVV10": 21.71, "PBEsol": 21.31, "RPBE": 18.76, "HSE06": 21.24}, {"member": "HfCl₂ from atom 63, with 8 bonds to Hf and O", "note": "Its own record lists doubts.", "r²SCAN": 21.88, "r²SCAN+rVV10": 22.43, "PBEsol": 21.51, "RPBE": 18.66, "HSE06": 21.88}], "agreement": {"margin": 0.1, "all methods": {"on_each_member's_sign": {"agree": 4, "disagree": 0}, "on_each_pair's_order": {"agree": 5, "disagree": 0, "too_close_to_tell": 1}}, "r²SCAN+rVV10 against r²SCAN": {"on_each_member's_sign": {"agree": 4, "disagree": 0}, "on_each_pair's_order": {"agree": 6, "disagree": 0}, "mean_difference": 0.4, "mean_absolute_difference_as_percent_of_the_mean_size": 1.7, "mean_absolute_difference_in_changes_between_members_as_percent_of_their_mean_size": 6.6}, "PBEsol against r²SCAN": {"on_each_member's_sign": {"agree": 4, "disagree": 0}, "on_each_pair's_order": {"agree": 6, "disagree": 0}, "mean_difference": -0.143, "mean_absolute_difference_as_percent_of_the_mean_size": 0.8, "mean_absolute_difference_in_changes_between_members_as_percent_of_their_mean_size": 13.0}, "RPBE against r²SCAN": {"on_each_member's_sign": {"agree": 4, "disagree": 0}, "on_each_pair's_order": {"agree": 5, "disagree": 0, "too_close_to_tell": 1}, "mean_difference": -2.7, "mean_absolute_difference_as_percent_of_the_mean_size": 11.8, "mean_absolute_difference_in_changes_between_members_as_percent_of_their_mean_size": 22.9}, "HSE06 against r²SCAN": {"on_each_member's_sign": {"agree": 4, "disagree": 0}, "on_each_pair's_order": {"agree": 6, "disagree": 0}, "mean_difference": 0.142, "mean_absolute_difference_as_percent_of_the_mean_size": 0.7, "mean_absolute_difference_in_changes_between_members_as_percent_of_their_mean_size": 12.9}}}]}